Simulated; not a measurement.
{"formula": "Mn3O4(OH)2", "space_group": "C2/m", "property": "magnetic ground state among collinear orders", "method": {"name": "r²SCAN+U (U = 1.7 eV on Mn)", "program": "dft", "known_error": "On oxides and halides with a U in our tests, it told rightly whether a magnet has a net moment or is an antiferromagnet in 158 of 184, missed measured ordered moments by 0.3 μB on average, and gave an order to 10 of 11 that really have none. Its competing phases and elements may have used any of our builds. Put on one zero, their energies agreed within 0.13 meV per atom in nine of ten, but about one magnetic run in fifty ended in another state."}, "notes": ["The moments are spins alone, and a site's is that within a sphere whose radius is about 0.4 of its atom's shortest bond.", "A label such as Mn1 counts that element's sites, in the structure's order.", "In our tests on oxides, the gap in r²SCAN with a U missed measured ones by 0.5 eV on average, and was about as often too wide as too narrow."], "caution": "Some of these results are doubtful; see the notes after them.", "values": {"magnetic_order": "antiferromagnetic", "kind_of_order_is_decided_in_this_method": true, "net_moment_μB_per_formula_unit": 0.0, "site_moments_μB": {"Mn1": [2.57, -2.57], "Mn2": [3.3, -3.3]}, "list_of_orders": [{"order": "the ground state's order (spins opposed in all of the Mn1–Mn1 pairs at 2.89 Å, all of the Mn2–Mn2 pairs at 4.26 Å, all of the Mn1–Mn1 pairs at 4.62 Å and half of the Mn1–Mn2 pairs at 5.75 Å)", "energy_meV_per_magnetic_atom": -1.7}, {"order": "spins opposed in half of the Mn1–Mn1 pairs at 2.89 Å, half of the Mn2–Mn2 pairs at 4.26 Å, none of the Mn1–Mn1 pairs at 4.62 Å and half of the Mn1–Mn2 pairs at 5.75 Å", "energy_meV_per_magnetic_atom": 0.0}, {"order": "parallel spins", "energy_meV_per_magnetic_atom": 0}]}, "structure": {"cell": {"a": 14.884, "b": 2.879, "c": 4.603, "beta": 90.9}, "sites": [["Mn", "2a", 0, 0, 0], ["Mn", "4i", 0.3565, 0, 0.5261], ["O", "4i", 0.1125, 0, 0.2205], ["O", "4i", 0.2031, 0, 0.7005], ["O", "4i", 0.4564, 0, 0.2226], ["H", "4i", 0.1801, 0, 0.9006]], "relaxed_in": "r²SCAN+U (U = 1.7 eV on Mn)", "starting_structure": "a calculated one from the Materials Project"}, "ground_state": {"method": "r²SCAN+U", "program": "dft", "energy_above_hull_meV_per_atom": 10}, "notes_on_the_results": {"notes": ["By their coarse meshes of k-points, the list's energies can be several meV off.", "Spins are opposed in all of the Mn1–Mn1 pairs at 2.88 Å and in all of the Mn2–Mn2 pairs at 2.88 Å.", "This is the lowest state found from 15 collinear starts. The list's distances and energies, per Mn, are from rougher runs with fewer k-points, on the structure relaxed from parallel spins. With the two compared states relaxed and with the full k-points, this state lies 4.6 meV per Mn below parallel spins. The list leaves out further states, from +2.9 up.", "The electrons with a U may settle in several states, and this is the lowest that a search found in this cell."]}}